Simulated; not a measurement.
{"formula": "Ba3V2O8", "space_group": "R-3m", "property": "relaxed structure and ground state", "method": {"name": "PBE0", "program": "dft", "in_general": "The crystal is relaxed with density functional theory in a plane-wave PAW code, using PBE0, a hybrid functional with a quarter of exact exchange, with spin. DFT starts from a learned potential's guess (PET-MAD or PET-OMat) where that lies near the starting structure, and from the starting structure too where the guess goes far. A few collinear magnetic orders are tried wherever a moment survives, and the relaxation keeps the starting symmetry unless such an order lowers it. All this is at 0 K, for perfectly ordered crystals, without zero-point energy, spin–orbit coupling, a Hubbard U or long-range dispersion forces. Here r²SCAN relaxes each crystal first and searches its magnetic orders. PBE0 then relaxes it again on a coarser k-mesh, and its energy is corrected to the usual mesh by the change that r²SCAN shows between the two. In HSE06, where we tested it, that leaves an error of about 2 meV per atom in an insulator, and up to 20 in a metal. Where both functionals give a crystal no moments and a gap of over 0.15 eV, and r²SCAN shows that the coarser mesh displaces its structure, that is corrected in the same way."}, "structure": {"cell": {"a": 5.801, "c": 21.255}, "sites": [["Ba", "3a", 0, 0, 0], ["Ba", "6c", 0, 0, 0.2052], ["V", "6c", 0, 0, 0.407], ["O", "6c", 0, 0, 0.3279], ["O", "18h", 0.1599, 0.8401, 0.5661]], "relaxed_in": "PBE0", "starting_structure": "a measured one from the Crystallography Open Database", "before_relaxation": {"space_group": "R-3m", "cell": {"a": 5.773, "c": 21.339}, "sites": [["Ba", "3a", 0, 0, 0], ["Ba", "6c", 0, 0, 0.2051], ["V", "6c", 0, 0, 0.4073], ["O", "6c", 0, 0, 0.3282], ["O", "18h", 0.1616, 0.8384, 0.5655]]}}, "values": {"volume_Å3_per_atom": 15.89, "density_g_per_cm3": 5.16, "band_gap_eV": 6.27, "least_direct_gap_eV": 6.43, "magnetic_order": "none"}, "measured": ["Measured at an unlisted temperature: a = 5.773 Å and c = 21.339 Å (Solid State Sciences 10, 370, 2008; COD 9017819). The relaxed volume is 0.6% larger. In the measured cell, the relaxed fractional coordinates put every atom within 0.03 Å of its measured place."], "notes_on_the_results": {"notes": ["Relaxed Ba₃V₂O₈: space group R-3m, 13 atoms in the primitive cell, 15.89 Å³ per atom, 5.16 g/cm³", "Neighbours: Ba1 has 12 O (6 at 2.76 and 6 at 3.35 Å). Ba2 has 10 O (1 at 2.61, 3 at 2.83 and 6 at 2.96 Å). V has 4 O (1 at 1.68 and 3 at 1.70 Å) [VO₄ tetrahedron]. O1 has 1 V at 1.68 Å and 4 Ba (1 at 2.61 and 3 at 3.35 Å). O2 has 1 V at 1.70 Å and 4 Ba (1 at 2.76, 1 at 2.83 and 2 at 2.96 Å). The shortest Ba–V distance is 3.54 Å, Ba–Ba 3.73 Å and V–V 3.95 Å.", "Formation energy: −3.009 eV per atom, from bcc Ba (space group Im-3m), bcc V (space group Im-3m) and O₂ molecules.", "Magnetism: no moments.", "r²SCAN had relaxed the crystal to 15.89 Å³ per atom.", "Band gap (PBE0): 6.27 eV, indirect, from the zone-boundary point k = (0, 0, 1.5) to the zone-boundary point k = (0.5, 0, 0.5). The least direct gap is 6.43 eV, at the zone-boundary point k = (0.5, 0, 0.5). On this structure r²SCAN's gap is 4.30 eV, and its least direct gap is 4.45 eV. Here k is in the reciprocal axes of the conventional cell."]}, "run_times": {"this_calculation": ["r²SCAN single point, 4 runs (13 atoms): from 4 s (196 k-points) to 10 s (50 k-points, spin-polarised) on 4 vCPUs, summing to 27 s.", "r²SCAN relaxation (13 atoms, 50 k-points, 6 steps): 17 s on 4 vCPUs (Intel Xeon Platinum 8375C).", "PBE0 relaxation (13 atoms, 16 k-points, 6 steps): 32 s on 16 vCPUs (AMD EPYC).", "r²SCAN single point with band energies, 3 runs (13 atoms, 4×4×4 k-mesh): from 6 s (bands at 11 k-points) to 9 s (bands at 49 k-points) on 4 vCPUs (AMD EPYC), summing to 23 s.", "PBE0 single point with band energies (13 atoms, 25 k-points, bands at 2 k-points): 8 s on 16 vCPUs (AMD EPYC).", "Together these used 15 vCPU-minutes."]}}